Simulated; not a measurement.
{"formula": "C13H17FO2", "space_group": "C2", "property": "orbital make-up of the electronic states", "method": {"name": "r²SCAN+rVV10, with Löwdin's projections of the states", "program": "our DFT code", "known_error": "In our tests on 61 crystals, our DFT code and VASP agreed within 0.05 eV on a centre and 1 point on a share nine times in ten, but another choice of orbitals often changes a share by 10 to 60% of itself, and typically moves a centre by 0.1 eV, or by 0.3 for an early metal's d and 0.7 for a metal's p."}, "notes": ["Our DFT code projects the states on free atoms' orbitals, made orthogonal by Löwdin's method, and our own script averages over energy, so counts and shares are approximate.", "A shell's centre is the mean energy of the middle 80% of its filled states, over all its element's atoms, and its marks are the means around their 10% and 90% points. Its count includes its share of the bonds, so a formally empty shell has one too.", "Energies are from the valence-band top, and states are counted down to −12 eV. A shell may have gaps between its marks, so its centre is a mean and needn't be a level. Weight in a distant band can pull a mark far out, and the centre too.", "The shares of the highest filled and the lowest empty state are means over any states that are degenerate with them. Those within 0.3 eV can differ, since a flatter band nearby can outweigh that state.", "The rest of the states lies in shells that aren't named, such as most elements' outer s, or in no orbital, as between the atoms.", "The remaining notes are on the crystal's structure and ground state.", "In a crystal of molecules, the gap in r²SCAN+rVV10 was typically 35 to 45% narrower than by G₀W₀ in our tests."], "caution": "Some of these results are doubtful; see the notes after them.", "structure": {"cell": {"a": 16.561, "b": 5.742, "c": 12.509, "beta": 102.43}, "sites": [["C", "4c", 0.0381, 0, 0.3819], ["C", "4c", 0.0591, 0.9649, 0.1896], ["C", "4c", 0.096, 0.913, 0.3103], ["C", "4c", 0.1095, 0.6518, 0.3268], ["C", "4c", 0.1142, 0.3356, 0.9095], ["C", "4c", 0.1238, 0.369, 0.8029], ["C", "4c", 0.1396, 0.5108, 0.985], ["C", "4c", 0.158, 0.5747, 0.7729], ["C", "4c", 0.1754, 0.0503, 0.3414], ["C", "4c", 0.1692, 0.605, 0.6571], ["C", "4c", 0.1749, 0.7154, 0.9589], ["C", "4c", 0.184, 0.7462, 0.8517], ["C", "4c", 0.2411, 0.4545, 0.6404], ["H", "4c", 0.0006, 0.8712, 0.1633], ["H", "4c", 0.0225, 0.9167, 0.6417], ["H", "4c", 0.0292, 0.1886, 0.3744], ["H", "4c", 0.0476, 0.1511, 0.1766], ["H", "4c", 0.0499, 0.5621, 0.3063], ["H", "4c", 0.0637, 0.9608, 0.4679], ["H", "4c", 0.0878, 0.1774, 0.9342], ["H", "4c", 0.1008, 0.9088, 0.1379], ["H", "4c", 0.1043, 0.2329, 0.7426], ["H", "4c", 0.113, 0.5407, 0.6004], ["H", "4c", 0.1391, 0.6099, 0.4114], ["H", "4c", 0.1481, 0.5839, 0.2735], ["H", "4c", 0.1691, 0.2332, 0.3186], ["H", "4c", 0.1952, 0.8469, 0.021], ["H", "4c", 0.1985, 0.8579, 0.567], ["H", "4c", 0.2111, 0.905, 0.8287], ["H", "4c", 0.2323, 0.2679, 0.6478], ["O", "4c", 0.182, 0.842, 0.6371], ["O", "4c", 0.2247, 0.0202, 0.4516], ["F", "4c", 0.1301, 0.4785, 0.0885]], "relaxed_in": "r²SCAN+rVV10", "starting_structure": "a measured one from the Crystallography Open Database"}, "values": {"filled_shells": {"C 2p": {"electrons_per_atom": 2.9, "centre_eV": -4.35, "lower_mark_eV": -8.9, "upper_mark_eV": -1.0}, "H 1s": {"electrons_per_atom": 0.7, "centre_eV": -5.24, "lower_mark_eV": -11.1, "upper_mark_eV": -2.1}, "O 2p": {"electrons_per_atom": 4.6, "centre_eV": -3.37, "lower_mark_eV": -8.1, "upper_mark_eV": -0.6}, "F 2p": {"electrons_per_atom": 5.2, "centre_eV": -5.5, "lower_mark_eV": -8.7, "upper_mark_eV": -2.7}}, "shares_within_0.3_eV_of_the_valence_band_top_percent": {"C 2p": 64, "O 2p": 23, "F 2p": 6, "H 1s": 5, "the rest": 2}, "shares_within_0.3_eV_of_the_conduction_band_bottom_percent": {"C 2p": 91, "H 1s": 1, "the rest": 7}, "shares_of_the_highest_filled_state_percent": {"C 2p": 66, "O 2p": 20, "F 2p": 7, "H 1s": 4, "the rest": 2}, "shares_of_the_lowest_empty_state_percent": {"C 2p": 91, "H 1s": 2, "the rest": 7}}, "ground_state": {"method": "r²SCAN+rVV10", "program": "our DFT code", "energy_above_hull_meV_per_atom": 185, "magnetic_order": "none"}, "notes_on_the_results": {"notes": ["What a shell has below the lowest energy that is counted, as in the 2s bands of N, O and F, is left out, so its count can be short. That limit may run through a band here, so the marks and centres of H 1s may depend on it.", "The remaining notes are on the crystal's structure and ground state.", "Its volume ends 7% smaller than in the measured structure from which it began. The calculation leaves out thermal and zero-point expansion."]}, "run_times": {"this_property": ["Our DFT code, r²SCAN+rVV10 single point with density of states (66 atoms, 75 k-points, 500-point k-mesh for the density of states): 3.6 min on 16 vCPUs (AMD EPYC)."]}}